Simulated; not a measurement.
{"formula": "Tm4RhIn", "space_group": "F-43m", "property": "phonon-limited electrical resistivity", "method": {"name": "An attempt at harmonic phonons and their coupling to the electrons by linear response in r²SCAN, without spin–orbit coupling, and then at the Boltzmann equation, whose result our own script scales to the converged plasma energy", "program": "our DFT code", "known_error": "In our tests it gave 0.35 to 1.6 times the measured resistivities of 37 compounds, and typically 0.85 times, but no crystal in those tests has 4f moments. Those runs had passed the checks that this one failed."}, "notes": ["Our DFT code relaxed the crystal again in r²SCAN, where its volume is the same. Linear response gave its harmonic phonons and their coupling to the electrons, on a mesh that stands for a supercell 13 Å wide. The electrons' smearing of 0.4 eV, with which the phonons were calculated, can hide a weak charge-density wave. For the sums over the Fermi surface, the phonons and their coupling were interpolated onto a much denser mesh.", "The 4f moments of Tm, which would scatter the carriers too, are left out.", "The remaining notes are on the crystal's structure and ground state.", "Tm is calculated as trivalent, with its 4f electrons held in the core, so their moment and levels are left out. Its PAW file is pslibrary's, regenerated with an added f projector that was set by agreement with VASP."], "caution": "Some of these results are doubtful; see the notes after them.", "values": {"resistivity_300K_microohm_cm": null}, "structure": {"cell": {"a": 13.387}, "sites": [["Tm", "16e", 0.0992, 0.0992, 0.0992], ["Tm", "24f", 0.3114, 0, 0], ["Tm", "24g", 0.5606, 0.25, 0.25], ["Rh", "16e", 0.8922, 0.8922, 0.8922], ["In", "16e", 0.3332, 0.3332, 0.3332]], "relaxed_in": "r²SCAN", "starting_structure": "a calculated one from the Materials Project"}, "ground_state": {"method": "r²SCAN", "program": "our DFT code", "energy_above_hull_meV_per_atom": 0, "magnetic_order_without_4f_moments": "none"}, "notes_on_the_results": {"notes": ["No value is given. It is a semimetal or a poor metal, with a plasma energy of 0.9 eV in r²SCAN, whose few carriers depend too much on the functional and the mesh.", "The run's numbers follow all the same. They may be far off.", "By the Boltzmann equation, phonons give a perfect crystal 210 μΩ cm at 300 K.", "Carriers, in r²SCAN: a plasma energy of 0.93 eV, 0.24 states per eV per atom at the Fermi level, and a root mean square speed of 0.18 × 10⁶ m/s. The density of states is averaged over much less than 0.1 eV, and a mean over that range differs from it.", "Scattering: λ = 0.19, and λ_tr = 0.18 with each collision counted by how much it turns the current. Half of λ_tr comes from phonons under 8.9 meV. The lifetime, by Drude's formula, is 26.9 fs.", "In μΩ cm, the resistivity is 1207 λ_tr over the square of the plasma energy in eV, times 0.99 for how fully 300 K excites the phonons, and times 0.84 for the rest: the current favours the states that scatter least, and the bands change within kT of the Fermi level. With only the temperature and the phonons' excitation changed, as in Ziman's formula, it rises by 0.342% per K at 300 K, and falls to 45.5 μΩ cm at 77 K, where that formula errs high. Half of the resistivity at 77 K comes from phonons under 8.3 meV.", "The mean free path, weighted by the current, is 7.69 nm. A square wire 8 nm wide along an edge of the cubic cell would have 341 μΩ cm, if its walls scatter every electron diffusely. Wires in other directions may differ: in our two tests on cubic metals, they gave up to 7% more in NiAl, and about twice as much in ReO₃.", "By Drude's formula, the resistivity is scaled from the plasma energy on the Fermi surface's mesh to the converged one. The mean free path isn't scaled, and its change with the mesh isn't given. With an eighth of the points on the mesh for the Fermi surface, the resistivity comes out 12% lower, and the wire's differs by 9%. The density of states on the mesh for the Fermi surface is 8% above the converged one, so λ is probably about as much too high. The figure that is given for the states at the Fermi level is the converged one, and not the mesh's. The phonons' own mesh wasn't refined. At q = (0.5, 0.5, 0.5) in the reciprocal axes of the cell that is given, where a distortion would double the primitive cell, the phonons are merely interpolated, so an instability there could be missed."]}, "run_times": {"this_property": ["Our DFT code, r²SCAN single point (24 atoms, 16 k-points): 16 s on 4 vCPUs (AMD EPYC).", "Our DFT code, r²SCAN single point (24 atoms, 6×6×6 k-mesh): 16 s on 16 vCPUs (AMD EPYC).", "Our DFT code, r²SCAN relaxation, 2 runs (24 atoms, 3 steps): 10 s (3×3×3 k-mesh) and 20 s (4×4×4 k-mesh) on 16 vCPUs (AMD EPYC).", "Our DFT code, r²SCAN DFPT electron–phonon coupling with its ground state, Boltzmann resistivity and Eliashberg equations (24 atoms, 32 k-points, 4-point q-mesh, 864-point fine k- and q-mesh): 4.3 h on 60 vCPUs (Intel Xeon).", "Together these used 260 vCPU-hours."]}}